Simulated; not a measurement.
{"formula": "Cd2Re2O7", "space_group": "Fd-3m", "property": "sound speeds, the Debye temperature, and rough estimates of the thermal conductivity", "method": {"name": "Christoffel's equation for sound, starting from the crystal as relaxed in optB88-vdW", "program": "VASP 6.6.1 for the ground state", "in_general": "The elastic constants, from strained cells in the ground state's own method, give the speeds and the Debye temperature. Cahill's model gives the conductivity of a glass, and Slack's formula a rough one for the crystal, with no scattering calculated and the anharmonicity guessed from Poisson's ratio. In our test on 51 measured crystals, with r²SCAN's elastic constants, Slack's was typically off by a factor of 2.6, either way. The ground state's own program gives the stresses. Our own scripts fit the elastic constants to them, and apply the published formulas.", "caveats": ["The ground state's runs didn't search the filling of the open d or f shell, so a state of lower energy, perhaps with a gap, may have been missed."]}, "values": {"longitudinal_sound_speed_of_a_polycrystal_in_km/s": null, "shear_sound_speed_of_a_polycrystal_in_km/s": null, "Debye_mean_of_the_sound_speeds_in_km/s": null, "highest_sound_speed_in_any_direction_in_km/s": null, "lowest_sound_speed_in_any_direction_in_km/s": null, "acoustic_impedance_of_a_polycrystal_in_MRayl": null, "Debye_temperature_from_the_elastic_constants_in_K": null, "least_lattice_thermal_conductivity_at_300_K_by_Cahill's_model_in_W/(m_K)": null, "lattice_thermal_conductivity_at_300_K_by_Slack's_formula_in_W/(m_K)": null}, "structure": {"origin_choice": 2, "cell": {"a": 10.316}, "sites": [["Cd", "16c", 0, 0, 0], ["Re", "16d", 0.5, 0.5, 0.5], ["O", "8a", 0.125, 0.125, 0.125], ["O", "48f", 0.4349, 0.125, 0.125]], "relaxed_in": "optB88-vdW", "starting_structure": "a measured one from the Crystallography Open Database"}, "notes_on_the_results": {"notes": ["Sound, from the elastic constants by VASP's optB88-vdW: not settled. This state's structure is not its own minimum, so it has no elastic constants."]}}